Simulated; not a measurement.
{"formula": "SrCa2SnS4", "space_group": "P2/m", "property": "Mössbauer parameters", "of": {"nucleus": "119Sn"}, "method": {"name": "r²SCAN+rVV10", "program": "dft", "known_error": "In our tests its isomer shifts missed 27 measured ones by 0.12 mm/s on average, and its splittings were typically a quarter off, and too large for tin(II)."}, "notes": ["The parameters are for atoms at rest. Velocities are for the γ ray of 23.87 keV. The splitting has the sign of eQVzz, for the excited level's tabulated quadrupole moment Q of −132 mb (Stone, IAEA, INDC(NDS)-0833, 2021).", "The isomer shift is against CaSnO₃ or SnO₂, from the density at the nucleus by a straight line that is fitted to the measured shifts of 27 sites. How well it ranks similar crystals hasn't been tested.", "Spin–orbit coupling is left out, which can move the gradients at and beside Sn. In our tests it moved some heavy elements' by next to nothing, and Bi's in Bi₂Se₃ by over half.", "Where the asymmetry is near 1, the signs and Vzz's axis say little.", "The remaining notes are on the crystal's structure and ground state.", "The gap in r²SCAN+rVV10 is typically 20 to 30% too narrow, by our tests."], "values": {"sites": {"Sn": {"isomer_shift_mm_per_s": 4.1, "quadrupole_splitting_mm_per_s": 0.03, "Vzz_1e21_V_per_m2": -0.31, "asymmetry": 0.89, "Vzz_axis": "at 20° to its shortest bond (to S)"}}}, "structure": {"cell": {"a": 7.083, "b": 4.096, "c": 7.151, "beta": 109.34}, "sites": [["Sr", "1a", 0, 0, 0], ["Ca", "1f", 0, 0.5, 0.5], ["Ca", "1g", 0.5, 0, 0.5], ["Sn", "1e", 0.5, 0.5, 0], ["S", "2m", 0.2481, 0, 0.7381], ["S", "2n", 0.2561, 0.5, 0.2628]], "relaxed_in": "r²SCAN+rVV10", "starting_structure": "a calculated one from the Alexandria database"}, "ground_state": {"method": "r²SCAN+rVV10", "program": "dft", "energy_above_hull_meV_per_atom": 55, "magnetic_order": "none"}, "notes_on_the_results": {"notes": ["By Löwdin's projections, Sn's valence shell holds 1.90 s and 1.53 p electrons, of which the p orbital along the axis of Vzz holds 0.51 electrons, and the two across it 0.51 each on average. These counts move charge from anions to cations, so they compare only between sites with like neighbours, and to about 0.03 electron. In our tests an imbalance of under 0.2 electron followed the gradient poorly. In a few test crystals an s electron was worth about +3.6 mm/s of shift, and a p electron −0.4."]}, "run_times": {"this_property": ["r²SCAN+rVV10 single point with electric field gradients (8 atoms, 224 k-points): 15 s on 4 vCPUs (AMD EPYC).", "r²SCAN+rVV10 single point (8 atoms, 224 k-points): 23 s on 4 vCPUs (AMD EPYC).", "Together these used 2.5 vCPU-minutes."]}}